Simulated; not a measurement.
{"material": "amorphous Si₁O₀.₈N₀.₈ on monolayer WSe₂", "family": "amorphous insulators on monolayer channels", "design": {"channel": "WSe2", "host": "Si", "guest": null, "share": 0.2, "nitrogen": 0.5}, "what": "one periodic stack of amorphous Si₁O₀.₈N₀.₈ and monolayer WSe₂, with two interfaces", "formula": "W12H8N48O48Se24Si58", "method": "A stack is periodic, with one perfect trigonal prismatic sheet of 12 formula units between the two faces of a film of the insulator. The film was melted and quenched alone by the learned potential PET-MAD, with every mass set to 25 u, and four hydrogens on each face, which extra anions balance (two H₂O in an oxide). Restraints kept it within 21 Å, the anions apart, and each hydrogen on an anion near its face. That potential, with D3's dispersion, laid the sheet on the film and set the stack's height. Then r²SCAN+rVV10 relaxed its atoms for up to about eight steps at Γ, and r²SCAN at one other k-point lined up the sheet and the film's middle by the potentials at their atoms. The insulator's edges are medians over 5 cells of the glass alone, which PET-MAD quenched and r²SCAN relaxed. They are from PBE0 with 1/ε∞ of exact exchange, in one snapshot of PET-MAD's zero-point and 300 K vibrations. The sheet is cut from the 2H crystal, as r²SCAN+rVV10 relaxes that. Its edges are the free sheet's in HSE06, each moved as spin–orbit coupling moves r²SCAN's. The code is our DFT code, but for the crystal, the spin–orbit shifts and the glass's ε∞, which are VASP's.", "check_against_measurements": {"summary": "This method failed its check, against 20 barriers for holes by photoemission on MoS₂ and WS₂ of one or more layers. A change of insulator was 1.31 eV off (root mean square), where 0.5 was allowed and predicting no change gives 1.28. The values were 1.0 eV off, and the worst, one each of TiO₂ and ZnO, 2.5 eV. Three changes of channel on silica were 0.95 eV off, against 0.57. Six conduction edges by internal photoemission were from 0.4 eV too low to 1.4 eV too high. These figures are from before hydrogen was tethered to the anions in the melt. The channel's gap, which the barrier for electrons subtracts, is unchecked, as are the density, the permittivity and the bonds.", "properties": {}}, "caveats": ["The barriers rest on the dipoles of the film's faces, which the potential and the assumed amount of hydrogen set, and the standard errors leave that out. The potential feels no long-range field, and nothing keeps a film unpolarised. So a stack's barriers are for the film's middle, between faces whose own can differ by 2 eV. An insulator that is grown on a sheet may meet it quite differently, and its screening of the sheet's gap isn't included.", "A stack has a gap if r²SCAN gives it over 0.3 eV at its one k-point. The others are averaged in, and the mean is unsound if they are the majority.", "By our own rule, a cell is partly crystallised if its cations' strongest Bragg peak is over half a perfect crystal's. Glassy ones have 0.15 to 0.4 of it, and some lie between.", "The hybrid's gaps of these glasses can miss those of real films by about 2 eV either way. Silica's is 9.9 eV against a measured 8.9 (Afanas'ev and Stesmans, 2000).", "The quick quench leaves defects in some films, such as molecules of water, or silicon with under four anions."], "against_photoemission": "This very pair wasn't compared. In the check's SiO₂ on multilayer WSe₂, the insulator's conduction edge over the channel's valence edge is 0.41 eV below one group's measured value. Nitrogen moves the valence edge, and this design may miss by another amount.", "this_stack": {"electron_barrier_ev": 1.131, "hole_barrier_ev": 3.534, "r2scan_gap_at_one_k_point_ev": 2.307}, "mean_of_all_stacks": {"electron_barrier_ev": 1.85, "hole_barrier_ev": 2.815, "percent_with_a_gap": 50.0}, "partly_crystallised": false, "strongest_bragg_peak_of_the_cations": 0.203, "closest_pair_across_without_hydrogen": {"atoms": "Se–O", "angstrom": 3.18}, "hydrogens_on_no_anion": 0, "oxygens_with_two_or_more_hydrogens": 0, "silicons_with_under_four_anions": 3, "quench_ps": 13.8, "structure_from_learned_potential": {"lattice_angstrom": [[11.424, 0.0, 0.0], [-5.712, 9.894, 0.0], [0.0, 0.0, 27.24]], "sites_fractional": [["W", 0.1723, 0.6739, 0.0578], ["Se", 0.8391, 0.3402, 0.9965], ["Se", 0.8396, 0.34, 0.1178], ["W", 0.3386, 0.0071, 0.0584], ["Se", 0.0061, 0.6742, 0.9965], ["Se", 0.005, 0.6738, 0.1185], ["W", 0.1713, 0.1727, 0.0585], ["Se", 0.8386, 0.8399, 0.9965], ["Se", 0.8397, 0.8408, 0.1186], ["W", 0.3381, 0.5071, 0.0582], ["Se", 0.0064, 0.1732, 0.9966], ["Se", 0.0045, 0.1735, 0.1191], ["W", 0.5053, 0.8409, 0.058], ["Se", 0.1732, 0.5077, 0.9965], ["Se", 0.1712, 0.5065, 0.1189], ["W", 0.5062, 0.34, 0.0585], ["Se", 0.1729, 0.0076, 0.9969], ["Se", 0.1714, 0.0062, 0.1195], ["W", 0.6727, 0.6738, 0.058], ["Se", 0.3396, 0.3405, 0.9985], ["Se", 0.3385, 0.3402, 0.1195], ["W", 0.8389, 0.0069, 0.0578], ["Se", 0.5057, 0.674, 0.9975], ["Se", 0.5047, 0.6735, 0.1185], ["W", 0.672, 0.1728, 0.0575], ["Se", 0.339, 0.8412, 0.9973], ["Se", 0.3382, 0.8398, 0.1193], ["W", 0.8388, 0.5073, 0.0575], ["Se", 0.5048, 0.1734, 0.997], ["Se", 0.5066, 0.1732, 0.1191], ["W", 0.0057, 0.8408, 0.0576], ["Se", 0.6713, 0.5065, 0.9969], ["Se", 0.6731, 0.5073, 0.119], ["W", 0.0063, 0.3399, 0.0574], ["Se", 0.6719, 0.0061, 0.9965], ["Se", 0.6721, 0.0067, 0.1188], ["Si", 0.242, 0.3353, 0.4046], ["Si", 0.6906, 0.9583, 0.6426], ["O", 0.0552, 0.9816, 0.3074], ["N", 0.8545, 0.1849, 0.4092], ["O", 0.7726, 0.8432, 0.5441], ["Si", 0.2454, 0.8773, 0.4971], ["O", 0.4901, 0.2527, 0.8161], ["O", 0.0827, 0.1563, 0.7181], ["O", 0.6302, 0.5807, 0.5563], ["N", 0.7975, 0.2622, 0.4833], ["Si", 0.9424, 0.1362, 0.3739], ["N", 0.0452, 0.6731, 0.7041], ["N", 0.6127, 0.0602, 0.6565], ["Si", 0.4881, 0.6128, 0.4125], ["Si", 0.7303, 0.1117, 0.4552], ["Si", 0.4424, 0.2842, 0.6501], ["O", 0.31, 0.3059, 0.7839], ["O", 0.7335, 0.739, 0.8597], ["Si", 0.3752, 0.7051, 0.4934], ["N", 0.6745, 0.7562, 0.2275], ["O", 0.5679, 0.5823, 0.4564], ["N", 0.1905, 0.7864, 0.7917], ["Si", 0.81, 0.2719, 0.2456], ["Si", 0.3527, 0.6626, 0.8567], ["N", 0.3822, 0.8554, 0.4853], ["Si", 0.7469, 0.8479, 0.3497], ["Si", 0.3034, 0.056, 0.7186], ["Si", 0.1058, 0.4924, 0.2592], ["N", 0.1303, 0.3128, 0.5654], ["O", 0.4206, 0.1638, 0.6126], ["O", 0.3505, 0.2557, 0.4284], ["N", 0.7173, 0.7789, 0.7619], ["N", 0.2839, 0.9595, 0.4341], ["N", 0.2538, 0.2357, 0.2869], ["O", 0.958, 0.4852, 0.5333], ["O", 0.5989, 0.8122, 0.6705], ["N", 0.6164, 0.9559, 0.7526], ["N", 0.3839, 0.6997, 0.3199], ["N", 0.678, 0.9861, 0.5817], ["O", 0.1829, 0.7031, 0.3845], ["N", 0.944, 0.1397, 0.3091], ["Si", 0.3348, 0.3058, 0.4876], ["Si", 0.5326, 0.5894, 0.5162], ["O", 0.2468, 0.4134, 0.7184], ["N", 0.25, 0.9633, 0.5486], ["Si", 0.1074, 0.6965, 0.2734], ["O", 0.5113, 0.5687, 0.2933], ["Si", 0.223, 0.5125, 0.7558], ["O", 0.2304, 0.927, 0.6834], ["O", 0.8077, 0.5326, 0.6047], ["N", 0.0387, 0.8061, 0.6126], ["Si", 0.4053, 0.0947, 0.7991], ["Si", 0.3965, 0.1105, 0.5567], ["Si", 0.7625, 0.3892, 0.6308], ["O", 0.5801, 0.0785, 0.4361], ["Si", 0.0668, 0.8121, 0.6712], ["N", 0.5151, 0.5188, 0.8255], ["N", 0.7752, 0.3825, 0.3918], ["Si", 0.0712, 0.5653, 0.4916], ["O", 0.9922, 0.7374, 0.2748], ["Si", 0.8916, 0.8325, 0.5178], ["N", 0.2803, 0.3058, 0.8784], ["Si", 0.1219, 0.7806, 0.4143], ["Si", 0.3857, 0.2169, 0.3], ["O", 0.3788, 0.2128, 0.5187], ["N", 0.5157, 0.7304, 0.5252], ["Si", 0.689, 0.4693, 0.7151], ["N", 0.5984, 0.7512, 0.3801], ["Si", 0.8589, 0.7716, 0.7406], ["Si", 0.1149, 0.8818, 0.8013], ["O", 0.1197, 0.0385, 0.4286], ["O", 0.3297, 0.1117, 0.3519], ["Si", 0.1912, 0.2498, 0.6035], ["N", 0.8799, 0.9636, 0.3832], ["O", 0.7248, 0.3377, 0.2244], ["Si", 0.6651, 0.6469, 0.2709], ["N", 0.7474, 0.2751, 0.5871], ["O", 0.0172, 0.4741, 0.4413], ["O", 0.238, 0.8241, 0.2989], ["N", 0.2368, 0.0382, 0.7773], ["O", 0.301, 0.6718, 0.7345], ["O", 0.4076, 0.9972, 0.8408], ["O", 0.0644, 0.5578, 0.306], ["Si", 0.7586, 0.5595, 0.5531], ["N", 0.2316, 0.4611, 0.2744], ["N", 0.0658, 0.4985, 0.753], ["O", 0.3914, 0.5757, 0.895], ["Si", 0.2667, 0.8486, 0.8497], ["N", 0.1163, 0.2168, 0.3715], ["O", 0.1426, 0.6325, 0.2257], ["O", 0.7109, 0.4257, 0.5194], ["Si", 0.2719, 0.0931, 0.4069], ["N", 0.6784, 0.9342, 0.318], ["N", 0.9806, 0.8846, 0.7017], ["O", 0.8796, 0.6899, 0.5284], ["O", 0.5225, 0.0848, 0.5502], ["Si", 0.8023, 0.3548, 0.5307], ["Si", 0.1022, 0.1458, 0.3112], ["N", 0.8288, 0.997, 0.6793], ["N", 0.4511, 0.2301, 0.2402], ["O", 0.3894, 0.6581, 0.4385], ["Si", 0.564, 0.0347, 0.7164], ["N", 0.1985, 0.3237, 0.4656], ["Si", 0.2979, 0.7725, 0.3426], ["N", 0.2749, 0.5241, 0.8158], ["Si", 0.3539, 0.4595, 0.8525], ["Si", 0.1629, 0.6805, 0.7455], ["O", 0.7804, 0.632, 0.7082], ["N", 0.6183, 0.368, 0.6631], ["Si", 0.6241, 0.6928, 0.8158], ["N", 0.0117, 0.8068, 0.3803], ["Si", 0.6092, 0.3569, 0.2539], ["Si", 0.6326, 0.1071, 0.5937], ["N", 0.7918, 0.753, 0.3141], ["N", 0.4582, 0.0807, 0.7398], ["N", 0.2953, 0.7492, 0.8831], ["Si", 0.2178, 0.4203, 0.5201], ["Si", 0.6617, 0.8861, 0.533], ["O", 0.3504, 0.3403, 0.6209], ["O", 0.5555, 0.434, 0.7442], ["N", 0.2191, 0.5734, 0.5124], ["O", 0.798, 0.4426, 0.7446], ["N", 0.1054, 0.7304, 0.4752], ["O", 0.0303, 0.9616, 0.534], ["N", 0.5686, 0.3136, 0.3163], ["N", 0.7549, 0.2228, 0.3059], ["O", 0.7773, 0.1163, 0.2324], ["N", 0.4386, 0.896, 0.3724], ["Si", 0.3665, 0.5422, 0.314], ["Si", 0.6947, 0.2999, 0.3437], ["O", 0.1501, 0.8948, 0.8608], ["O", 0.519, 0.7593, 0.8243], ["O", 0.705, 0.9768, 0.4829], ["N", 0.3356, 0.2124, 0.6988], ["O", 0.8859, 0.41, 0.666], ["O", 0.6768, 0.5207, 0.2488], ["Si", 0.1034, 0.9482, 0.5838], ["O", 0.9516, 0.8001, 0.7912], ["Si", 0.9654, 0.8203, 0.3178], ["Si", 0.9459, 0.4978, 0.7164], ["N", 0.3835, 0.4485, 0.5221], ["Si", 0.5289, 0.8293, 0.3463], ["O", 0.9715, 0.3676, 0.2357], ["Si", 0.8699, 0.3442, 0.4266], ["Si", 0.7817, 0.0874, 0.2922], ["O", 0.8792, 0.8328, 0.4594], ["Si", 0.9726, 0.9128, 0.4144], ["N", 0.1026, 0.0837, 0.6234], ["Si", 0.6887, 0.8798, 0.7224], ["Si", 0.4745, 0.3763, 0.794], ["Si", 0.4338, 0.9461, 0.4303], ["Si", 0.2392, 0.2688, 0.7293], ["Si", 0.9948, 0.031, 0.6784], ["N", 0.3649, 0.4781, 0.3754], ["H", 0.7557, 0.8481, 0.2218], ["H", 0.3899, 0.2204, 0.2118], ["H", 0.607, 0.7288, 0.1998], ["H", 0.224, 0.3712, 0.2635], ["H", 0.2819, 0.297, 0.9152], ["H", 0.8264, 0.7979, 0.8505], ["H", 0.2359, 0.2174, 0.8603], ["H", 0.5415, 0.8398, 0.8012]]}, "structure_after_r2scan": {"lattice_angstrom": [[11.424, 0.0, 0.0], [-5.712, 9.894, 0.0], [0.0, 0.0, 27.24]], "sites_fractional": [["W", 0.209, 0.7207, 0.0547], ["Se", 0.8764, 0.3882, 0.9933], ["Se", 0.8762, 0.3876, 0.1155], ["W", 0.3756, 0.0544, 0.055], ["Se", 0.0428, 0.7212, 0.9932], ["Se", 0.0425, 0.721, 0.1161], ["W", 0.2088, 0.2204, 0.0553], ["Se", 0.8758, 0.8872, 0.9934], ["Se", 0.8756, 0.8878, 0.1159], ["W", 0.3748, 0.5546, 0.0545], ["Se", 0.0429, 0.2209, 0.9935], ["Se", 0.0418, 0.2206, 0.1163], ["W", 0.5422, 0.8888, 0.0543], ["Se", 0.2086, 0.5544, 0.9931], ["Se", 0.2089, 0.5539, 0.1161], ["W", 0.544, 0.388, 0.0552], ["Se", 0.2093, 0.0545, 0.9935], ["Se", 0.2089, 0.054, 0.1165], ["W", 0.709, 0.7205, 0.0547], ["Se", 0.3772, 0.3884, 0.9948], ["Se", 0.3763, 0.3883, 0.1163], ["W", 0.8755, 0.0543, 0.0546], ["Se", 0.5425, 0.7215, 0.9933], ["Se", 0.541, 0.7216, 0.1149], ["W", 0.7092, 0.2208, 0.0544], ["Se", 0.3751, 0.8884, 0.9934], ["Se", 0.3756, 0.8875, 0.1162], ["W", 0.8759, 0.5548, 0.0547], ["Se", 0.5421, 0.221, 0.9934], ["Se", 0.5433, 0.2206, 0.116], ["W", 0.0427, 0.8876, 0.0548], ["Se", 0.7092, 0.5543, 0.9933], ["Se", 0.7099, 0.5548, 0.1164], ["W", 0.0431, 0.3877, 0.0547], ["Se", 0.7093, 0.0545, 0.9928], ["Se", 0.7087, 0.0541, 0.1156], ["Si", 0.2339, 0.3247, 0.4052], ["Si", 0.6811, 0.9479, 0.6438], ["O", 0.0472, 0.9689, 0.3076], ["N", 0.8483, 0.174, 0.4107], ["O", 0.7645, 0.8316, 0.5455], ["Si", 0.2375, 0.868, 0.4974], ["O", 0.482, 0.2436, 0.817], ["O", 0.0742, 0.1464, 0.719], ["O", 0.6223, 0.5694, 0.557], ["N", 0.7886, 0.2506, 0.4843], ["Si", 0.9348, 0.1239, 0.3748], ["N", 0.0351, 0.6628, 0.7052], ["N", 0.6032, 0.05, 0.6574], ["Si", 0.4802, 0.6015, 0.413], ["Si", 0.7231, 0.1001, 0.4562], ["Si", 0.4325, 0.275, 0.6505], ["O", 0.3014, 0.2961, 0.7847], ["O", 0.7212, 0.729, 0.8619], ["Si", 0.3674, 0.6951, 0.4937], ["N", 0.6719, 0.7432, 0.2275], ["O", 0.5595, 0.5713, 0.4574], ["N", 0.1797, 0.7761, 0.7929], ["Si", 0.8036, 0.2604, 0.2453], ["Si", 0.3447, 0.6551, 0.8581], ["N", 0.3739, 0.8453, 0.4856], ["Si", 0.7388, 0.8362, 0.3504], ["Si", 0.2933, 0.0468, 0.7196], ["Si", 0.0996, 0.4812, 0.2588], ["N", 0.1207, 0.3031, 0.5657], ["O", 0.4119, 0.1547, 0.613], ["O", 0.3418, 0.2442, 0.429], ["N", 0.7086, 0.7698, 0.7631], ["N", 0.2772, 0.9501, 0.4343], ["N", 0.2451, 0.2239, 0.2876], ["O", 0.9507, 0.4736, 0.5341], ["O", 0.5897, 0.8021, 0.6718], ["N", 0.6077, 0.9478, 0.7533], ["N", 0.376, 0.6882, 0.3207], ["N", 0.6684, 0.9746, 0.5828], ["O", 0.1749, 0.6915, 0.3852], ["N", 0.936, 0.1263, 0.3102], ["Si", 0.3274, 0.2946, 0.4881], ["Si", 0.5239, 0.5781, 0.5171], ["O", 0.2376, 0.4042, 0.7197], ["N", 0.2418, 0.9536, 0.5492], ["Si", 0.0997, 0.6846, 0.2735], ["O", 0.5047, 0.5586, 0.2933], ["Si", 0.2139, 0.5027, 0.7575], ["O", 0.221, 0.9168, 0.6848], ["O", 0.7998, 0.5219, 0.6053], ["N", 0.0314, 0.7963, 0.6132], ["Si", 0.3958, 0.0859, 0.8001], ["Si", 0.3888, 0.1002, 0.5573], ["Si", 0.7531, 0.3785, 0.6318], ["O", 0.5733, 0.0668, 0.4368], ["Si", 0.0578, 0.8022, 0.6722], ["N", 0.5064, 0.5098, 0.8264], ["N", 0.7648, 0.3685, 0.3929], ["Si", 0.0632, 0.5552, 0.4922], ["O", 0.9834, 0.7239, 0.2755], ["Si", 0.8837, 0.8222, 0.5188], ["N", 0.2733, 0.2968, 0.8793], ["Si", 0.1125, 0.7677, 0.4147], ["Si", 0.3783, 0.2064, 0.2998], ["O", 0.3749, 0.2032, 0.5185], ["N", 0.5071, 0.7193, 0.5262], ["Si", 0.6791, 0.4595, 0.7161], ["N", 0.5898, 0.7402, 0.3806], ["Si", 0.8499, 0.7625, 0.7413], ["Si", 0.1058, 0.873, 0.8025], ["O", 0.1114, 0.0263, 0.4295], ["O", 0.3218, 0.1014, 0.3521], ["Si", 0.1806, 0.2399, 0.6044], ["N", 0.8715, 0.9516, 0.3842], ["O", 0.7165, 0.3232, 0.2238], ["Si", 0.659, 0.6339, 0.2713], ["N", 0.7382, 0.2644, 0.588], ["O", 0.008, 0.4635, 0.442], ["O", 0.2295, 0.8126, 0.2993], ["N", 0.2273, 0.0288, 0.7781], ["O", 0.291, 0.6618, 0.7362], ["O", 0.3989, 0.9875, 0.8409], ["O", 0.0595, 0.5465, 0.3063], ["Si", 0.7512, 0.5492, 0.5536], ["N", 0.2247, 0.4491, 0.2744], ["N", 0.0562, 0.4882, 0.7538], ["O", 0.3859, 0.5698, 0.896], ["Si", 0.258, 0.8393, 0.8507], ["N", 0.1088, 0.2045, 0.3723], ["O", 0.1355, 0.6215, 0.2259], ["O", 0.7046, 0.416, 0.5198], ["Si", 0.2636, 0.0821, 0.4071], ["N", 0.6713, 0.9243, 0.3191], ["N", 0.9696, 0.8741, 0.7015], ["O", 0.8729, 0.68, 0.5295], ["O", 0.5141, 0.0731, 0.551], ["Si", 0.7948, 0.3441, 0.5317], ["Si", 0.0939, 0.1333, 0.3118], ["N", 0.8193, 0.9882, 0.6808], ["N", 0.4416, 0.2208, 0.2398], ["O", 0.3827, 0.6487, 0.4389], ["Si", 0.5543, 0.0262, 0.7175], ["N", 0.1916, 0.3138, 0.4661], ["Si", 0.2891, 0.7604, 0.3428], ["N", 0.2665, 0.5151, 0.8174], ["Si", 0.3458, 0.4514, 0.8545], ["Si", 0.1528, 0.6705, 0.7468], ["O", 0.771, 0.6221, 0.7093], ["N", 0.6087, 0.358, 0.6638], ["Si", 0.6146, 0.6834, 0.8172], ["N", 0.0032, 0.7952, 0.3809], ["Si", 0.6014, 0.3427, 0.2532], ["Si", 0.6236, 0.0963, 0.5948], ["N", 0.7834, 0.74, 0.3154], ["N", 0.4488, 0.0726, 0.7405], ["N", 0.2885, 0.7422, 0.8848], ["Si", 0.2095, 0.4101, 0.5206], ["Si", 0.6533, 0.8743, 0.5342], ["O", 0.3405, 0.3311, 0.6213], ["O", 0.5453, 0.4237, 0.7449], ["N", 0.2112, 0.5636, 0.5126], ["O", 0.7879, 0.4321, 0.7454], ["N", 0.0969, 0.7204, 0.4758], ["O", 0.0222, 0.9518, 0.5349], ["N", 0.5604, 0.2969, 0.3157], ["N", 0.7514, 0.2145, 0.3062], ["O", 0.7705, 0.105, 0.233], ["N", 0.4296, 0.8853, 0.3727], ["Si", 0.3597, 0.5312, 0.314], ["Si", 0.6878, 0.2883, 0.3439], ["O", 0.142, 0.8862, 0.8617], ["O", 0.5097, 0.7506, 0.8251], ["O", 0.6973, 0.9652, 0.4841], ["N", 0.3257, 0.203, 0.699], ["O", 0.8763, 0.399, 0.6671], ["O", 0.6714, 0.5068, 0.2507], ["Si", 0.0954, 0.9392, 0.5849], ["O", 0.9434, 0.7915, 0.7913], ["Si", 0.9569, 0.8078, 0.3182], ["Si", 0.936, 0.4873, 0.7175], ["N", 0.3752, 0.4367, 0.5228], ["Si", 0.5206, 0.8187, 0.3468], ["O", 0.9649, 0.3564, 0.2358], ["Si", 0.8613, 0.3324, 0.4277], ["Si", 0.7752, 0.0768, 0.2926], ["O", 0.8715, 0.822, 0.4606], ["Si", 0.964, 0.9007, 0.4151], ["N", 0.0927, 0.0735, 0.6242], ["Si", 0.6794, 0.8705, 0.7238], ["Si", 0.4655, 0.367, 0.7953], ["Si", 0.4264, 0.9361, 0.4305], ["Si", 0.2309, 0.2598, 0.7303], ["Si", 0.9854, 0.0218, 0.6793], ["N", 0.3572, 0.467, 0.3758], ["H", 0.7608, 0.8247, 0.2181], ["H", 0.3817, 0.2098, 0.2108], ["H", 0.6062, 0.7129, 0.1991], ["H", 0.2182, 0.3593, 0.2635], ["H", 0.2777, 0.2863, 0.9159], ["H", 0.8125, 0.7998, 0.8563], ["H", 0.2176, 0.2093, 0.8613], ["H", 0.5333, 0.8322, 0.8027]]}, "definitions": "The barrier for holes is the channel's valence edge less the insulator's, and that for electrons is the insulator's conduction edge less the channel's. By our own rule, the glass's valence edge passes over one filled level for every 20 anions, which in oxides usually puts it 0.2 to 0.7 eV under the highest, and with nitrogen can put it further. Its conduction edge passes over up to as many empty levels that are spread over fewer than ten atoms.", "run_times": ["r²SCAN and HSE06 on the channel in our DFT code, 2 runs (3 to 12 atoms): 24 to 45 s each on 16 vCPUs (AMD EPYC, Intel Xeon).", "melt, quench and vibrations of the glass with PET-MAD, 6 runs (125 atoms): 1,807 to 3,124 s each on 4 vCPUs (AMD EPYC).", "r²SCAN relaxation of the glass in our DFT code, 5 runs (125 atoms): 89 to 434 s each on 16 vCPUs (AMD EPYC).", "levels of the glass in our DFT code, once with HSE06 and twice with dielectric-dependent PBE0, 5 runs (125 atoms): 281 to 481 s each on 16 vCPUs (AMD EPYC, Intel Xeon).", "r²SCAN relaxation of the glass in our DFT code, with no result: 279 s on 16 vCPUs (AMD EPYC).", "melt and quench of the film with PET-MAD, 16 runs (162 atoms): 1,185 to 2,936 s each on 4 vCPUs (AMD EPYC, Intel Xeon).", "relaxation of the sheet on the film with PET-MAD and D3, 16 runs (198 atoms): 242 to 964 s each on 4 vCPUs (AMD EPYC, Intel Xeon).", "r²SCAN+rVV10 relaxation of the stack in our DFT code, 16 runs (198 atoms): 96 to 207 s each on 16 vCPUs (AMD EPYC, Intel Xeon)."]}